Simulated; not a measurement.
{"formula": "La3AsO7", "space_group": "Cmcm", "property": "relaxed structure and formation energy", "method": {"name": "r²SCAN", "program": "dft", "known_error": "On oxides and halides in our tests, it missed measured formation enthalpies by 0.07 eV per atom and volumes by 1% on average. Its competing phases and elements may have used any of our builds. Put on one zero, their energies agreed within 0.13 meV per atom in nine of ten, but about one magnetic run in fifty ended in another state."}, "notes": ["The hull is built from a list of measured and predicted phases of these elements, in the same method. Most of those were relaxed by a learned potential and then loosely by DFT, which in a few left the potential's cell as it was.", "A label such as La1 counts that element's sites, in the structure's order.", "The formation energy is relative to double hcp La, black As (not its usual form) and O₂ molecules.", "The gap in r²SCAN is typically 20 to 30% too narrow, by our tests."], "values": {"formation_energy_eV_per_atom": -3.002, "energy_above_hull_meV_per_atom": 127, "cohesive_energy_eV_per_atom": 6.14, "band_gap_eV": 3.01, "gap_is_direct": false, "least_direct_gap_eV": 3.14, "density_g_per_cm3": 6.28, "volume_Å3_per_atom": 14.52, "magnetic_order": "none", "dimensions_of_bonding": 3, "is_polar": false, "nearest_neighbours_Å": {"As–O": 1.85, "La–O": 2.32}, "neighbours": {"La1": "8 O (2 at 2.38, 2 at 2.40 and 4 at 2.79 Å) [distorted LaO₈ cube]", "La2": "7 O at 2.32 to 2.66 Å", "As": "6 O (4 at 1.85 and 2 at 2.00 Å) [AsO₆ octahedron, angles 85 to 95°]", "O1 and O3": "4 La at 2.32 to 2.40 Å", "O2": "2 As at 2.00 Å (148° apart) and 2 La at 2.66 Å", "O4": "1 As at 1.85 Å and 3 La (1 at 2.48, 1 at 2.52 and 1 at 2.79 Å)"}, "shortest_distances_of_other_pairs_Å": {"La–La": 3.57}, "lowest_mixture_of_other_formulas": [{"formula": "LaAsO4", "space_group": "P2_1/c", "share_of_atoms": 0.545, "formation_energy_eV_per_atom": -2.608, "structure_is_from": "the Materials Project"}, {"formula": "La2O3", "space_group": "P-3m1", "share_of_atoms": 0.455, "formation_energy_eV_per_atom": -3.683, "structure_is_from": "the Materials Project"}], "energy_above_that_mixture_meV_per_atom": 95}, "structure": {"cell": {"a": 7.629, "b": 10.886, "c": 7.692}, "sites": [["La", "4a", 0, 0, 0], ["La", "8g", 0.2338, 0.2675, 0.25], ["As", "4b", 0, 0.5, 0], ["O", "4c", 0, 0.1319, 0.25], ["O", "4c", 0, 0.4487, 0.25], ["O", "4c", 0, 0.8715, 0.25], ["O", "16h", 0.1746, 0.384, 0.5265]], "relaxed_in": "r²SCAN", "before_relaxation": {"source": "a guess, made by putting other elements into a known structure and scaling its cell", "space_group": "Cmcm", "cell": {"a": 7.582, "b": 10.8, "c": 7.717}, "sites": [["La", "4a", 0, 0, 0], ["La", "8g", 0.2361, 0.2637, 0.25], ["As", "4b", 0, 0.5, 0], ["O", "4c", 0, 0.1357, 0.25], ["O", "4c", 0, 0.4276, 0.25], ["O", "4c", 0, 0.8719, 0.25], ["O", "16h", 0.201, 0.3753, 0.5276]]}}, "notes_on_the_results": {"notes": ["DFT reaches this structure both by itself and after a learned potential has taken the relaxation's first steps. No distortion of lower symmetry was looked for, except any that an order of spins or orbitals brings, so the crystal may be unstable against one.", "Through its 8 O, La1 shares edges with 10 La and 2 As. Through its 7 O, La2 shares edges with 7 La and 2 As, and corners with 1 La and 2 As. Through its 6 O, As shares edges with 6 La, and corners with 4 La and 2 As (As–O–As 148°).", "The crystal lies 127 meV per atom above another structure of this formula, one built by analogy with a form of La₃PO₇, in space group C2/m. That structure has a formation energy of −3.129 eV per atom and 16.7 Å³ per atom, and is listed with 66 atoms in its primitive cell. On its own mesh of k-points, that structure's gap is 4.3 eV in r²SCAN.", "No moments survive from a start with parallel spins.", "The band gap is indirect, from a point near k = (0.25, 1, 0) to Γ. The least direct gap lies at Γ. Here k is in the reciprocal axes of the conventional cell."]}, "run_times": {"relaxation_and_ground_state": ["The learned potential PET-MAD, first guess at the structure, which DFT may not use (22 atoms): 12 s on 4 vCPUs (AMD EPYC).", "r²SCAN single point, 3 runs (22 atoms): from 23 s (128 k-points) to 26 s (36 k-points, spin-polarised) on 4 vCPUs (AMD EPYC), summing to 74 s.", "r²SCAN relaxation (22 atoms, 36 k-points, 6 steps): 10 s on 16 vCPUs (AMD EPYC).", "r²SCAN relaxation (22 atoms, 3×3×3 k-mesh, 7 steps): 19 s on 4 vCPUs (AMD EPYC).", "r²SCAN single point with band energies (22 atoms, 36 k-points, bands at 53 k-points): 9 s on 16 vCPUs (AMD EPYC).", "r²SCAN single point with band energies (22 atoms, 36 k-points, bands at 11 k-points): 19 s on 4 vCPUs (AMD EPYC).", "Together these used 13 vCPU-minutes."]}}